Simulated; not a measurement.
{"material": "amorphous Al₂₉Hf₂₈Y₂₂Zr₂₁ oxide", "nominal_atomic_percent": {"Al": 10.56, "Hf": 10.2, "O": 63.57, "Y": 8.01, "Zr": 7.65}, "how_its_cells_were_made": "The learned potential PET-MAD-S 1.6 cooled 6 melts of about 98 atoms (starting temperature 4100 to 4500 K) at 90 to 99 K/ps, with its pressure corrected to DFT's, to 45% of their starting temperature, and then to 300 K in a few ps. VASP, in r²SCAN+rVV10 without spin, then relaxed each glass's atoms and volume at 0 K. Springs kept the hot anions from pairing. So fast a quench leaves more disorder than a real glass has, and the composition may really crystallise or unmix.", "cell": "Number 4 of 6. One cell's values scatter about the glass's.", "atoms_in_the_cell": {"Al": 10, "Hf": 10, "O": 61, "Y": 8, "Zr": 7}, "structure": {"method": "A learned potential's quench, last relaxed in r²SCAN+rVV10 by our DFT code.", "cubic_cell_side_angstrom": 10.653, "positions_angstrom": {"Al": [[3.86, 1.74, 0.51], [3.6, 8.12, 8.15], [2.18, 3.69, 9.82], [8.53, 0.97, 9.48], [0.96, 0.67, 0.47], [1.99, 1.94, 3.02], [6.11, 7.39, 0.46], [1.39, 5.04, 3.38], [6.51, 4.24, 6.85], [5.43, 10.21, 9.64]], "Hf": [[7.0, 0.73, 6.8], [5.02, 1.77, 3.85], [4.47, 5.34, 8.7], [1.71, 6.68, 0.33], [9.63, 9.81, 5.6], [3.79, 9.46, 2.1], [7.31, 4.13, 3.59], [1.43, 7.17, 5.8], [9.24, 6.02, 1.75], [1.19, 0.99, 8.2]], "O": [[8.85, 5.02, 10.55], [3.0, 1.41, 4.46], [3.61, 2.47, 2.15], [2.97, 4.03, 8.35], [6.65, 0.59, 8.89], [0.35, 8.51, 4.78], [5.06, 3.91, 3.88], [8.99, 3.24, 4.45], [2.24, 8.22, 1.41], [8.89, 1.41, 7.83], [8.85, 3.83, 2.05], [0.06, 7.1, 7.19], [6.28, 8.62, 9.81], [4.98, 7.03, 7.67], [1.23, 10.16, 9.67], [10.46, 1.56, 9.91], [5.09, 7.41, 4.58], [8.34, 8.34, 5.05], [0.54, 4.25, 9.74], [2.73, 9.15, 3.82], [5.27, 5.93, 10.57], [5.29, 1.34, 5.73], [10.1, 7.9, 2.19], [4.75, 4.4, 6.66], [8.21, 2.18, 0.07], [2.89, 6.97, 9.29], [3.13, 5.55, 3.04], [0.57, 2.19, 1.77], [10.41, 10.38, 1.46], [0.34, 10.25, 7.07], [8.38, 0.72, 5.25], [4.57, 0.13, 0.43], [7.85, 10.1, 2.53], [8.37, 9.58, 7.34], [2.83, 4.88, 0.32], [8.25, 5.98, 3.41], [5.01, 10.44, 3.44], [8.84, 9.94, 9.97], [6.32, 4.8, 1.89], [2.86, 1.13, 7.24], [8.08, 6.93, 7.8], [4.84, 3.13, 0.07], [0.67, 2.61, 7.0], [4.38, 9.65, 8.38], [1.6, 3.42, 3.98], [9.17, 4.58, 6.95], [6.85, 2.15, 3.11], [6.41, 4.59, 8.57], [7.82, 7.31, 0.94], [7.23, 2.73, 6.55], [2.69, 5.59, 5.79], [2.69, 8.45, 6.71], [2.21, 0.3, 1.89], [0.37, 5.92, 4.5], [5.3, 8.2, 1.78], [10.64, 0.24, 4.05], [0.0, 7.21, 10.13], [0.6, 5.41, 1.75], [6.87, 5.21, 5.4], [2.34, 1.95, 10.24], [6.02, 9.56, 6.16]], "Y": [[10.31, 8.91, 8.69], [9.75, 5.66, 8.69], [8.96, 6.29, 5.47], [8.99, 1.4, 3.05], [6.54, 8.83, 3.94], [3.72, 10.26, 5.79], [6.89, 3.92, 10.59], [2.67, 3.12, 6.17]], "Zr": [[6.76, 8.32, 7.72], [10.02, 3.24, 0.46], [4.34, 4.51, 1.75], [8.81, 9.15, 1.16], [0.86, 9.32, 2.97], [4.52, 5.65, 4.95], [9.38, 2.74, 6.34]]}}, "density": {"method": "The volume that VASP's r²SCAN+rVV10 gave after the learned potential's quench.", "known_error": "It was 4% from the measured density (root mean square) in 45 oxide glasses and dense films.", "g_per_cm3": 6.02}, "thermal_conductivity": {"method": "Calculated by the harmonic theory of Allen and Feldman, in r²SCAN+rVV10 without spin, by our plane-wave PAW DFT code. That relaxed the cell's atoms again at its volume, to 0.003 eV/Å, and found its force constants by perturbation theory, at 500 eV and Γ. They were interpolated to 4×4×4 wavevectors, with the long-ranged forces of the Born charges. A mode's diffusivity sums its couplings to the others by the heat flux, and we gave that sum's delta function a Gaussian's standard deviation of 1.2 meV, which is four spacings of the lower half of the modes. The modes have Bose–Einstein statistics, and the structure is frozen at every temperature. Anharmonicity, the long free paths of sound waves, any electrons' heat and a film's interfaces are left out.", "known_error": "It usually reads low, and it failed its check on films. For about 55 bulk oxide glasses at room temperature, it gave a median 0.8 of the measured value, and 0.65 to 1.1 for eight in ten. About a quarter of those were measured as diffusivities, which we multiplied by our own heat capacities. For 19 oxide and nitride films the median was 0.8 too, but that range was 0.5 to 1.6, and it predicted the changes between one laboratory's films no better than assuming none. In–Zn and In–Ga–Zn oxides read 0.45 to 0.75, and no oxide of Hf or Zr could be checked. Other temperatures are nearly unchecked, and the cold values can be much lower still, as Si₃N₄'s was at 100 K.", "at_300_k_w_per_m_k": 0.885, "along_x_y_and_z_at_300_k_w_per_m_k": [0.884, 0.882, 0.89], "by_temperature_w_per_m_k": {"100 K": 0.433, "150 K": 0.602, "200 K": 0.728, "250 K": 0.819, "300 K": 0.885, "400 K": 0.969, "500 K": 1.02, "600 K": 1.05}}, "dielectric_response": {"method": "Perturbation theory in r²SCAN+rVV10 by our DFT code, on a shifted 2×2×2 mesh, with the ions' part from the harmonic modes at Γ. One soft mode can dominate that part in a cell.", "known_error": "These weren't themselves checked against measurements. In 356 oxide cells both constants were a median 2% above those of a method in VASP, whose static constant erred by about 25% against measured oxides. That one was 1.6 to 1.8 times too high for five of nine films with much La or Zr, and only 0.4 to 0.6 of the four highest measured constants, those of Nb₂O₅, SrTa₂O₆, LaLuO₃ and a bismuth borate.", "electronic_dielectric_constant": 3.87, "static_dielectric_constant": 16.5, "mean_born_charges_e": {"Al": 2.91, "Hf": 4.78, "O": -2.3, "Y": 3.89, "Zr": 4.65}}, "run_times": ["r²SCAN+rVV10 relaxation, perturbation theory with a field and Allen–Feldman sums in our DFT code (96 atoms): 529 s on 16 vCPUs (AMD EPYC)."]}